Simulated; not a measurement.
{"material": "amorphous Al₄₀Hf₃₁Nb₂₉ oxide", "nominal_atomic_percent": {"Al": 13.58, "Hf": 10.53, "Nb": 9.85, "O": 66.04}, "how_its_cells_were_made": "The learned potential PET-MAD-S 1.6 cooled 6 melts of about 102 atoms (starting temperature 4100 to 4300 K) at 90 to 95 K/ps, with its pressure corrected to DFT's, to 45% of their starting temperature, and then to 300 K in a few ps. VASP, in r²SCAN+rVV10 without spin, then relaxed each glass's atoms and volume at 0 K. Springs kept the hot anions from pairing. So fast a quench leaves more disorder than a real glass has, and the composition may really crystallise or unmix.", "cells": 6, "density": {"method": "The volume that VASP's r²SCAN+rVV10 gave after the learned potential's quench.", "known_error": "It was 4% from the measured density (root mean square) in 45 oxide glasses and dense films.", "g_per_cm3": 5.75}, "thermal_conductivity": {"method": "Calculated by the harmonic theory of Allen and Feldman, in r²SCAN+rVV10 without spin, by our plane-wave PAW DFT code. That relaxed each cell's atoms again at its volume, to 0.003 eV/Å, and found its force constants by perturbation theory, at 500 eV and Γ. They were interpolated to 4×4×4 wavevectors, with the long-ranged forces of the Born charges. A mode's diffusivity sums its couplings to the others by the heat flux, and we gave that sum's delta function a Gaussian's standard deviation of 1.2 to 1.3 meV, which is four spacings of the lower half of the modes. The modes have Bose–Einstein statistics, and the structure is frozen at every temperature. Anharmonicity, the long free paths of sound waves, any electrons' heat and a film's interfaces are left out.", "known_error": "It usually reads low, and it failed its check on films. For about 55 bulk oxide glasses at room temperature, it gave a median 0.8 of the measured value, and 0.65 to 1.1 for eight in ten. About a quarter of those were measured as diffusivities, which we multiplied by our own heat capacities. For 19 oxide and nitride films the median was 0.8 too, but that range was 0.5 to 1.6, and it predicted the changes between one laboratory's films no better than assuming none. In–Zn and In–Ga–Zn oxides read 0.45 to 0.75, and no oxide of Hf or Zr could be checked. Other temperatures are nearly unchecked, and the cold values can be much lower still, as Si₃N₄'s was at 100 K.", "numerical_tests": "In tests on three to fourteen oxide cells each, other k-points, a higher cutoff or HSE06 moved the value at 300 K by under 2%. Twice the atoms moved Al₂O₃'s by 2%, and SiO₂'s by −1 ± 8%. VASP's force constants, with our own sum, agreed within 3% in two cells.", "cautions": ["Some of these results are doubtful; see the notes after them."], "at_300_k_w_per_m_k": 0.869, "its_standard_error_over_the_cells": 0.02, "by_cell_at_300_k_w_per_m_k": {"1": 0.824, "2": 0.91, "3": 0.889, "4": 0.916, "5": 0.835, "6": 0.842}, "thermal_diffusivity_at_300_k_mm2_per_s": 0.36, "by_temperature_w_per_m_k": {"100 K": 0.39, "150 K": 0.563, "200 K": 0.696, "250 K": 0.796, "300 K": 0.869, "400 K": 0.966, "500 K": 1.02, "600 K": 1.06}, "notes_on_the_results": {"cautions": ["In cell 4, some interpolated modes away from Γ are imaginary, and are left out."]}}, "minimum_thermal_conductivity": {"method": "Cahill and Pohl's formula, for comparison, with the speeds of sound from Voigt's averages of VASP's r²SCAN+rVV10 elastic constants. For those a learned potential proposed how the ions follow a strain.", "known_error": "For about 75 oxides and nitrides, the value at 300 K was a median 1.0 times the measured one, and 0.7 to 1.6 for eight in ten. Such cells' Young's moduli average about a fifth under the measured ones, so the speeds are probably a tenth low.", "longitudinal_and_transverse_speeds_km_per_s": [5.44, 2.88], "at_300_k_w_per_m_k": 1.0, "at_high_temperature_w_per_m_k": 1.2}, "thermodynamics": {"method": "Our harmonic sums over the same r²SCAN+rVV10 modes of our DFT code, at constant volume.", "known_error": "They weren't checked against measurements. They leave out anharmonicity, expansion, the glass transition and the configurational entropy.", "heat_capacity_j_per_g_k": {"100 K": 0.155, "150 K": 0.244, "200 K": 0.318, "250 K": 0.375, "300 K": 0.419, "400 K": 0.478, "500 K": 0.512, "600 K": 0.534}, "vibrational_entropy_at_300_k_j_per_k_and_mole_of_atoms": 17.3, "zero_point_energy_mev_per_atom": 77.6}, "vibrations": {"method": "Our sums over the same harmonic r²SCAN+rVV10 modes and Allen–Feldman diffusivities of our DFT code, with the cells pooled. A participation ratio is 1 where all atoms share a mode's energy equally.", "known_error": "They weren't checked against measurements. In four cells of various glasses, VASP's wavenumbers agreed within about 5 cm⁻¹ (root mean square). So small a cell describes the lowest band poorly, and overstates a localised mode's participation ratio.", "columns": ["per cent of the modes", "their mean diffusivity in mm²/s", "per cent of the conductivity at 300 K", "their mean participation ratio at Γ", "per cent of the infrared intensity at Γ, by the Born charges of every cell"], "by_wavenumber_per_cm": {"0 to 100": [6.9, 0.637, 17.0, 0.19, 0.7], "100 to 200": [15.0, 0.391, 22.0, 0.31, 3.6], "200 to 300": [15.8, 0.36, 19.8, 0.41, 9.4], "300 to 400": [14.0, 0.338, 14.8, 0.4, 15.3], "400 to 500": [13.1, 0.293, 10.4, 0.37, 17.0], "500 to 600": [11.4, 0.265, 6.9, 0.31, 18.8], "600 to 700": [8.5, 0.267, 4.2, 0.27, 15.0], "700 to 800": [6.8, 0.286, 2.9, 0.25, 10.2], "800 to 900": [5.7, 0.245, 1.6, 0.18, 6.7], "900 to 1000": [2.7, 0.195, 0.5, 0.09, 3.2], "1000 to 1100": [0.1, 0.059, 0.0, 0.02, 0.1]}}, "dielectric_response": {"method": "Perturbation theory in r²SCAN+rVV10 by our DFT code, on a shifted 2×2×2 mesh, with the ions' part from the harmonic modes at Γ. One soft mode can dominate that part in a cell, so these are medians over every cell.", "known_error": "These weren't themselves checked against measurements. In 356 oxide cells both constants were a median 2% above those of a method in VASP, whose static constant erred by about 25% against measured oxides. That one was 1.6 to 1.8 times too high for five of nine films with much La or Zr, and only 0.4 to 0.6 of the four highest measured constants, those of Nb₂O₅, SrTa₂O₆, LaLuO₃ and a bismuth borate.", "electronic_dielectric_constant": 3.92, "static_dielectric_constant": 15.8, "mean_born_charges_e": {"Al": 3.13, "Hf": 4.91, "Nb": 5.37, "O": -2.23}}, "run_times": ["r²SCAN+rVV10 relaxation, perturbation theory with a field and Allen–Feldman sums in our DFT code, 6 runs (100 to 103 atoms): 527 to 753 s each on 16 vCPUs (AMD EPYC)."]}